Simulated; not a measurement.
{"material": "amorphous Si₀.₉Sc₀.₁O₁.₉₅ on InAlAs₂", "family": "amorphous insulators on silicon, germanium and other cubic channels", "design": {"channel": "InAlAs2", "host": "Si", "guest": "Sc", "share": 0.1, "nitrogen": 0}, "what": "one periodic stack of amorphous Si₀.₉Sc₀.₁O₁.₉₅ and InAlAs₂(001), with two interfaces", "formula": "Al24In24Sc6As40O119Si49", "method": "A stack is periodic, with two abrupt interfaces on InAlAs₂(001), and has no native oxide, interlayer, hydrogen or fixed charge. Both of the channel's faces end in Al and In. The insulator has just enough extra anions to take the electrons of the faces' cut bonds. The channel is an unstrained, ordered cell of eight atoms, and not a random alloy. The insulator was melted and quenched between the faces by the learned potential PET-MAD, with every mass set to 25 u, under restraints that keep the channel whole, its back bonds free of anions, the anions apart and the film unpolarised. Then r²SCAN relaxed it for up to about eight steps at one k-point, with the channel's inner planes held, and lined up the two sides by the potentials at their atoms. The insulator's edges are medians over 6 cells of the glass alone, which PET-MAD quenched and r²SCAN relaxed. They are from PBE0 with 1/ε∞ of exact exchange, in one snapshot of PET-MAD's zero-point and 300 K vibrations. The channel's edges are HSE06's at r²SCAN's lattice, with the valence edge raised as spin–orbit coupling raises r²SCAN's. The code is our DFT code, but for the channel's lattice and spin–orbit shift and the glass's ε∞, which are VASP's.", "check_against_measurements": {"summary": "This method failed its check, against internal photoemission from one group on 12 channels and photoemission from seven groups on silicon. Between channels, a change in the insulator's conduction edge over the channel's valence edge was 0.68 eV off (root mean square), where 0.5 was allowed and predicting no change gives 0.70. A change of insulator was 0.69 eV off for electrons, against 0.64, and 0.87 for holes, against 0.92. Without silica, both were about twice as far off as predicting no change. Against internal photoemission, the conduction edges of insulators other than silica lay 0.5 eV too low on silicon, on average, and 0.5 eV too high on germanium. Barriers for holes were 0.7 eV too high on average, and Al₂O₃'s and HfO₂'s on silicon 0.9 to 2.3 eV too high. Nine of the alloy channels weren't compared, SiGe among them. The channel's gap, which the barrier for electrons subtracts, is unchecked, as are the density, the permittivity and the bonds.", "properties": {}}, "caveats": ["The potential feels no long-range field, and it sets where the ions near the interface end up, and so the interface's dipole. Melting eight pairs again in r²SCAN moved their mean barriers by up to 0.7 eV, and the standard errors leave that out.", "A stack has a gap if r²SCAN gives it over 0.3 eV at its one k-point. The others are averaged in, and the mean is unsound if they are the majority.", "By our own rule, a cell is partly crystallised if its cations' strongest Bragg peak is over half a perfect crystal's. Glassy ones have 0.15 to 0.4 of it, and some lie between.", "The hybrid's gaps of these glasses can miss those of real films by about 2 eV either way. Silica's is 9.9 eV against a measured 8.9 (Afanas'ev and Stesmans, 2000)."], "this_stack": {"electron_barrier_ev": 1.968, "hole_barrier_ev": 5.799, "r2scan_gap_at_one_k_point_ev": 0.42}, "mean_of_all_stacks": {"electron_barrier_ev": 3.291, "hole_barrier_ev": 4.475, "percent_with_a_gap": 90.0}, "partly_crystallised": false, "strongest_bragg_peak_of_the_cations": 0.159, "mean_atom_of_the_channel_faces": {"bonds_to_insulator_anions": 2.125, "bonds_to_insulator_cations": 0.062, "bonds_along_the_face": 0.0, "share_with_under_four_bonds": 0.0}, "largest_force_left_ev_angstrom": 0.071, "quench_ps": 13.8, "structure_from_learned_potential": {"lattice_angstrom": [[11.771, 0.0, 0.0], [0.0, 11.771, 0.0], [0.0, 0.0, 34.13]], "sites_fractional": [["Al", 0.0157, 0.0014, 0.4322], ["In", 0.2441, 0.2385, 0.4291], ["Al", 0.9909, 0.4801, 0.4353], ["In", 0.2635, 0.7768, 0.4245], ["Al", 0.4765, 0.0051, 0.4228], ["In", 0.706, 0.2087, 0.4378], ["Al", 0.5269, 0.5263, 0.4373], ["In", 0.7267, 0.7414, 0.4355], ["As", 0.1161, 0.376, 0.3886], ["As", 0.3818, 0.1367, 0.3794], ["As", 0.1042, 0.872, 0.3832], ["As", 0.394, 0.6296, 0.39], ["As", 0.6097, 0.3699, 0.3937], ["As", 0.8804, 0.1245, 0.3936], ["As", 0.6058, 0.8708, 0.3877], ["As", 0.8837, 0.6241, 0.3937], ["Al", 0.9956, 0.2473, 0.3468], ["In", 0.2453, 0.9978, 0.3434], ["Al", 0.9928, 0.7405, 0.3452], ["In", 0.2548, 0.504, 0.3466], ["Al", 0.506, 0.2574, 0.3435], ["In", 0.7493, 0.9977, 0.3473], ["Al", 0.5002, 0.7492, 0.3438], ["In", 0.7498, 0.4974, 0.3491], ["As", 0.1142, 0.125, 0.3018], ["As", 0.3858, 0.375, 0.3018], ["As", 0.1142, 0.625, 0.3018], ["As", 0.3858, 0.875, 0.3018], ["As", 0.6142, 0.125, 0.3018], ["As", 0.8858, 0.375, 0.3018], ["As", 0.6142, 0.625, 0.3018], ["As", 0.8858, 0.875, 0.3018], ["Al", 0.0, 0.0, 0.2587], ["In", 0.25, 0.25, 0.2587], ["Al", 0.0, 0.5, 0.2587], ["In", 0.25, 0.75, 0.2587], ["Al", 0.5, 0.0, 0.2587], ["In", 0.75, 0.25, 0.2587], ["Al", 0.5, 0.5, 0.2587], ["In", 0.75, 0.75, 0.2587], ["As", 0.1142, 0.375, 0.2156], ["As", 0.3858, 0.125, 0.2156], ["As", 0.1142, 0.875, 0.2156], ["As", 0.3858, 0.625, 0.2156], ["As", 0.6142, 0.375, 0.2156], ["As", 0.8858, 0.125, 0.2156], ["As", 0.6142, 0.875, 0.2156], ["As", 0.8858, 0.625, 0.2156], ["Al", 0.0, 0.25, 0.1724], ["In", 0.25, 0.0, 0.1724], ["Al", 0.0, 0.75, 0.1724], ["In", 0.25, 0.5, 0.1724], ["Al", 0.5, 0.25, 0.1724], ["In", 0.75, 0.0, 0.1724], ["Al", 0.5, 0.75, 0.1724], ["In", 0.75, 0.5, 0.1724], ["As", 0.1142, 0.125, 0.1293], ["As", 0.3858, 0.375, 0.1293], ["As", 0.1142, 0.625, 0.1293], ["As", 0.3858, 0.875, 0.1293], ["As", 0.6142, 0.125, 0.1293], ["As", 0.8858, 0.375, 0.1293], ["As", 0.6142, 0.625, 0.1293], ["As", 0.8858, 0.875, 0.1293], ["Al", 0.9973, 0.0022, 0.0854], ["In", 0.2566, 0.2451, 0.0862], ["Al", 0.0031, 0.4968, 0.0874], ["In", 0.2517, 0.7474, 0.0854], ["Al", 0.505, 0.9986, 0.0871], ["In", 0.7581, 0.2437, 0.0845], ["Al", 0.5035, 0.5035, 0.088], ["In", 0.7521, 0.7474, 0.0851], ["As", 0.1151, 0.3698, 0.0453], ["As", 0.4107, 0.1361, 0.0431], ["As", 0.1013, 0.8661, 0.0439], ["As", 0.4068, 0.6359, 0.0448], ["As", 0.6375, 0.3969, 0.0474], ["As", 0.8951, 0.1278, 0.036], ["As", 0.6078, 0.8697, 0.0451], ["As", 0.901, 0.6266, 0.0462], ["Al", 0.0369, 0.2457, 0.9925], ["In", 0.2524, 0.0015, 0.02], ["Al", 0.9987, 0.7381, 0.9929], ["In", 0.2725, 0.4936, 0.0142], ["Al", 0.5187, 0.3031, 0.0016], ["In", 0.7591, 0.9744, 0.0047], ["Al", 0.5013, 0.7497, 0.9865], ["In", 0.7842, 0.5015, 0.9991], ["Si", 0.7854, 0.6834, 0.6816], ["Si", 0.9697, 0.4, 0.9303], ["O", 0.3503, 0.469, 0.7498], ["Si", 0.754, 0.2374, 0.6185], ["Si", 0.9065, 0.2546, 0.6958], ["Si", 0.1898, 0.3403, 0.5386], ["O", 0.3749, 0.6556, 0.6137], ["Si", 0.7573, 0.7505, 0.9529], ["O", 0.6011, 0.0877, 0.7451], ["Sc", 0.6067, 0.029, 0.506], ["Si", 0.456, 0.3907, 0.7636], ["Si", 0.9874, 0.4263, 0.5675], ["O", 0.3069, 0.3818, 0.8688], ["O", 0.1999, 0.047, 0.6972], ["O", 0.3982, 0.3751, 0.9885], ["O", 0.6098, 0.7746, 0.8528], ["O", 0.338, 0.5859, 0.6841], ["O", 0.4401, 0.4748, 0.4732], ["Si", 0.1146, 0.2135, 0.7913], ["O", 0.4874, 0.1387, 0.6819], ["O", 0.82, 0.3135, 0.8177], ["O", 0.1168, 0.6349, 0.9878], ["Si", 0.2423, 0.9132, 0.547], ["Si", 0.1421, 0.5856, 0.944], ["Si", 0.2062, 0.12, 0.9438], ["O", 0.3394, 0.8147, 0.5448], ["Si", 0.8701, 0.2436, 0.7802], ["O", 0.4193, 0.644, 0.8749], ["Si", 0.1211, 0.2785, 0.6161], ["Si", 0.4772, 0.8347, 0.551], ["O", 0.614, 0.2871, 0.9624], ["O", 0.7124, 0.3702, 0.62], ["Si", 0.9341, 0.6099, 0.6218], ["O", 0.3178, 0.1505, 0.4753], ["O", 0.0001, 0.1545, 0.7027], ["O", 0.8423, 0.8142, 0.9862], ["Si", 0.5145, 0.1933, 0.6393], ["Si", 0.9545, 0.8306, 0.909], ["Si", 0.556, 0.7701, 0.6948], ["O", 0.5364, 0.719, 0.5668], ["O", 0.7027, 0.0427, 0.9443], ["O", 0.3109, 0.3685, 0.5211], ["O", 0.9339, 0.3525, 0.4549], ["O", 0.2061, 0.9588, 0.5042], ["O", 0.9228, 0.3703, 0.8862], ["O", 0.7432, 0.6029, 0.7195], ["Si", 0.8618, 0.907, 0.5049], ["O", 0.2322, 0.482, 0.9533], ["O", 0.9698, 0.377, 0.6914], ["Si", 0.3764, 0.9232, 0.9453], ["Si", 0.6317, 0.9605, 0.7581], ["Si", 0.6182, 0.5438, 0.7216], ["O", 0.2127, 0.7594, 0.6585], ["O", 0.3973, 0.8607, 0.9862], ["O", 0.0762, 0.1654, 0.8338], ["Si", 0.249, 0.0309, 0.7401], ["O", 0.4284, 0.3517, 0.8105], ["O", 0.6349, 0.6076, 0.4523], ["O", 0.0332, 0.5234, 0.9243], ["Si", 0.5091, 0.6891, 0.8396], ["Si", 0.0286, 0.7789, 0.5618], ["Si", 0.5973, 0.4292, 0.6367], ["O", 0.2578, 0.9906, 0.9528], ["O", 0.6683, 0.758, 0.6706], ["Si", 0.0806, 0.0778, 0.6734], ["Si", 0.6048, 0.3043, 0.9159], ["O", 0.5019, 0.1061, 0.5406], ["O", 0.5802, 0.9414, 0.802], ["O", 0.1347, 0.1318, 0.9846], ["O", 0.1698, 0.104, 0.7692], ["O", 0.9973, 0.3266, 0.601], ["O", 0.5586, 0.8707, 0.73], ["O", 0.7897, 0.0142, 0.528], ["Si", 0.356, 0.6985, 0.9152], ["Si", 0.2574, 0.0303, 0.4685], ["Si", 0.6429, 0.9032, 0.8422], ["O", 0.2614, 0.6747, 0.7493], ["O", 0.1604, 0.7497, 0.4705], ["O", 0.0578, 0.3027, 0.9458], ["Si", 0.0763, 0.4512, 0.6761], ["O", 0.1622, 0.9619, 0.8446], ["Si", 0.3066, 0.2951, 0.8322], ["Sc", 0.4075, 0.7822, 0.7549], ["O", 0.4293, 0.6585, 0.9518], ["Si", 0.2714, 0.5514, 0.7231], ["O", 0.9527, 0.9545, 0.4742], ["O", 0.43, 0.5292, 0.5504], ["O", 0.8104, 0.6077, 0.6427], ["O", 0.3086, 0.2057, 0.9396], ["O", 0.8531, 0.1104, 0.7914], ["O", 0.8902, 0.7612, 0.6884], ["O", 0.5816, 0.0742, 0.4499], ["O", 0.7082, 0.197, 0.5009], ["Si", 0.0688, 0.867, 0.8305], ["O", 0.4332, 0.7521, 0.807], ["O", 0.4735, 0.016, 0.9383], ["Si", 0.1669, 0.7814, 0.7577], ["O", 0.0717, 0.7934, 0.7274], ["O", 0.381, 0.066, 0.7452], ["Si", 0.484, 0.1429, 0.7279], ["O", 0.5732, 0.4615, 0.7568], ["O", 0.5341, 0.6604, 0.7253], ["O", 0.8769, 0.3921, 0.9653], ["O", 0.7794, 0.9353, 0.8363], ["O", 0.2132, 0.3096, 0.7977], ["O", 0.9217, 0.8394, 0.5412], ["O", 0.9583, 0.9674, 0.9127], ["Si", 0.8208, 0.2992, 0.8664], ["O", 0.0598, 0.5464, 0.4729], ["O", 0.2232, 0.6633, 0.9146], ["O", 0.149, 0.4979, 0.7141], ["O", 0.6187, 0.9789, 0.8801], ["O", 0.1366, 0.7753, 0.8036], ["Si", 0.9734, 0.3039, 0.4967], ["O", 0.0301, 0.5634, 0.6529], ["O", 0.0046, 0.2732, 0.774], ["O", 0.5003, 0.3943, 0.9085], ["O", 0.262, 0.5812, 0.504], ["O", 0.1303, 0.8681, 0.57], ["O", 0.4308, 0.7858, 0.6769], ["O", 0.5013, 0.3303, 0.6396], ["O", 0.9206, 0.5335, 0.5839], ["O", 0.1133, 0.1575, 0.6369], ["O", 0.8007, 0.1981, 0.5756], ["O", 0.8268, 0.1666, 0.8767], ["O", 0.1596, 0.3742, 0.6489], ["O", 0.2949, 0.0235, 0.5683], ["Si", 0.1713, 0.0945, 0.8576], ["O", 0.3667, 0.8363, 0.9087], ["O", 0.075, 0.6738, 0.5366], ["O", 0.6044, 0.4758, 0.6816], ["Si", 0.5874, 0.0572, 0.9185], ["O", 0.7688, 0.616, 0.9538], ["O", 0.262, 0.8916, 0.7536], ["O", 0.3481, 0.9438, 0.4445], ["O", 0.9281, 0.1787, 0.5089], ["O", 0.4216, 0.1382, 0.612], ["O", 0.0243, 0.9627, 0.6605], ["O", 0.1472, 0.0688, 0.441], ["O", 0.7037, 0.3499, 0.8868], ["O", 0.1185, 0.4507, 0.5551], ["O", 0.1421, 0.1072, 0.9027], ["Sc", 0.4608, 0.4682, 0.859], ["O", 0.7628, 0.8393, 0.4837], ["O", 0.4874, 0.9295, 0.5865], ["O", 0.6434, 0.1595, 0.6279], ["O", 0.9739, 0.9246, 0.8013], ["O", 0.813, 0.8067, 0.9112], ["Sc", 0.0469, 0.8034, 0.6692], ["O", 0.9176, 0.3856, 0.53], ["O", 0.5633, 0.5359, 0.6106], ["Si", 0.4284, 0.0526, 0.5752], ["O", 0.7658, 0.9309, 0.7604], ["Sc", 0.8124, 0.0177, 0.8968], ["O", 0.5338, 0.8811, 0.5119], ["Si", 0.8492, 0.9759, 0.7958], ["Si", 0.3636, 0.4927, 0.5109], ["Si", 0.8077, 0.1541, 0.5301], ["O", 0.1113, 0.2916, 0.5026], ["Si", 0.475, 0.609, 0.5846], ["O", 0.8377, 0.2229, 0.6562], ["Sc", 0.3366, 0.3637, 0.9339], ["O", 0.0062, 0.801, 0.8655], ["O", 0.4661, 0.2717, 0.7419], ["Si", 0.1385, 0.6374, 0.4954], ["O", 0.9865, 0.7333, 0.6071], ["O", 0.0197, 0.7631, 0.9422], ["Si", 0.3309, 0.6991, 0.6553], ["O", 0.2937, 0.1617, 0.8465], ["O", 0.6265, 0.7887, 0.9598], ["O", 0.2014, 0.2631, 0.578], ["O", 0.5672, 0.1802, 0.8991], ["O", 0.8241, 0.2635, 0.7353], ["O", 0.5563, 0.5676, 0.8271]]}, "structure_after_r2scan": {"lattice_angstrom": [[11.771, 0.0, 0.0], [0.0, 11.771, 0.0], [0.0, 0.0, 34.13]], "sites_fractional": [["Al", 0.0068, 0.0008, 0.432], ["In", 0.2413, 0.2381, 0.4265], ["Al", 0.9886, 0.48, 0.4323], ["In", 0.2563, 0.7797, 0.4252], ["Al", 0.4688, 0.0047, 0.4238], ["In", 0.698, 0.2099, 0.4355], ["Al", 0.5141, 0.5257, 0.4355], ["In", 0.721, 0.7342, 0.4358], ["As", 0.1146, 0.3757, 0.387], ["As", 0.3768, 0.1325, 0.3784], ["As", 0.0979, 0.8715, 0.3836], ["As", 0.3869, 0.6342, 0.3895], ["As", 0.6019, 0.3706, 0.3927], ["As", 0.8748, 0.1263, 0.3934], ["As", 0.6026, 0.8713, 0.3897], ["As", 0.8789, 0.6236, 0.3929], ["Al", 0.9936, 0.2463, 0.3461], ["In", 0.2406, 0.9929, 0.3428], ["Al", 0.9901, 0.7386, 0.3448], ["In", 0.2538, 0.504, 0.3458], ["Al", 0.5026, 0.2542, 0.3431], ["In", 0.7465, 0.9957, 0.3474], ["Al", 0.4995, 0.7503, 0.3441], ["In", 0.7465, 0.4952, 0.3487], ["As", 0.1142, 0.125, 0.3018], ["As", 0.3858, 0.375, 0.3018], ["As", 0.1142, 0.625, 0.3018], ["As", 0.3858, 0.875, 0.3018], ["As", 0.6142, 0.125, 0.3018], ["As", 0.8858, 0.375, 0.3018], ["As", 0.6142, 0.625, 0.3018], ["As", 0.8858, 0.875, 0.3018], ["Al", 0.0, 0.0, 0.2587], ["In", 0.25, 0.25, 0.2587], ["Al", 0.0, 0.5, 0.2587], ["In", 0.25, 0.75, 0.2587], ["Al", 0.5, 0.0, 0.2587], ["In", 0.75, 0.25, 0.2587], ["Al", 0.5, 0.5, 0.2587], ["In", 0.75, 0.75, 0.2587], ["As", 0.1142, 0.375, 0.2156], ["As", 0.3858, 0.125, 0.2156], ["As", 0.1142, 0.875, 0.2156], ["As", 0.3858, 0.625, 0.2156], ["As", 0.6142, 0.375, 0.2156], ["As", 0.8858, 0.125, 0.2156], ["As", 0.6142, 0.875, 0.2156], ["As", 0.8858, 0.625, 0.2156], ["Al", 0.0, 0.25, 0.1724], ["In", 0.25, 0.0, 0.1724], ["Al", 0.0, 0.75, 0.1724], ["In", 0.25, 0.5, 0.1724], ["Al", 0.5, 0.25, 0.1724], ["In", 0.75, 0.0, 0.1724], ["Al", 0.5, 0.75, 0.1724], ["In", 0.75, 0.5, 0.1724], ["As", 0.1142, 0.125, 0.1293], ["As", 0.3858, 0.375, 0.1293], ["As", 0.1142, 0.625, 0.1293], ["As", 0.3858, 0.875, 0.1293], ["As", 0.6142, 0.125, 0.1293], ["As", 0.8858, 0.375, 0.1293], ["As", 0.6142, 0.625, 0.1293], ["As", 0.8858, 0.875, 0.1293], ["Al", 0.9973, 0.0012, 0.0849], ["In", 0.2567, 0.2449, 0.0864], ["Al", 0.0015, 0.4979, 0.0867], ["In", 0.251, 0.7479, 0.0852], ["Al", 0.5043, 0.9986, 0.0866], ["In", 0.7562, 0.2459, 0.0848], ["Al", 0.5033, 0.5035, 0.0872], ["In", 0.7503, 0.7489, 0.0854], ["As", 0.1129, 0.3671, 0.0445], ["As", 0.409, 0.1354, 0.0413], ["As", 0.0989, 0.8633, 0.0421], ["As", 0.405, 0.6362, 0.0428], ["As", 0.6348, 0.3956, 0.0456], ["As", 0.8916, 0.1278, 0.0358], ["As", 0.6021, 0.8648, 0.0437], ["As", 0.8973, 0.6282, 0.0445], ["Al", 0.0339, 0.241, 0.9932], ["In", 0.2498, 0.0005, 0.0185], ["Al", 0.9928, 0.7387, 0.9903], ["In", 0.2695, 0.4909, 0.0135], ["Al", 0.5151, 0.2976, 0.0006], ["In", 0.7531, 0.9754, 0.0048], ["Al", 0.4932, 0.7476, 0.9838], ["In", 0.7766, 0.5043, 0.9972], ["Si", 0.7737, 0.6722, 0.6795], ["Si", 0.9568, 0.3972, 0.9283], ["O", 0.3359, 0.4686, 0.7468], ["Si", 0.7425, 0.2396, 0.6135], ["Si", 0.8878, 0.2507, 0.693], ["Si", 0.1802, 0.3404, 0.5374], ["O", 0.3703, 0.6607, 0.6108], ["Si", 0.7486, 0.7541, 0.951], ["O", 0.5847, 0.0816, 0.741], ["Sc", 0.5764, 0.0653, 0.5086], ["Si", 0.4371, 0.3864, 0.7625], ["Si", 0.9749, 0.4237, 0.5648], ["O", 0.2957, 0.3829, 0.8687], ["O", 0.1687, 0.0318, 0.6928], ["O", 0.3957, 0.3725, 0.987], ["O", 0.5954, 0.773, 0.8487], ["O", 0.3238, 0.583, 0.6803], ["O", 0.4217, 0.4769, 0.4707], ["Si", 0.1085, 0.212, 0.7878], ["O", 0.5097, 0.1955, 0.6821], ["O", 0.8144, 0.312, 0.8149], ["O", 0.1072, 0.6335, 0.9848], ["Si", 0.2309, 0.9145, 0.5479], ["Si", 0.1343, 0.5795, 0.9421], ["Si", 0.1981, 0.1171, 0.9413], ["O", 0.3354, 0.8257, 0.542], ["Si", 0.8613, 0.2406, 0.7775], ["O", 0.4066, 0.6445, 0.8714], ["Si", 0.1056, 0.2737, 0.6137], ["Si", 0.4717, 0.8494, 0.5497], ["O", 0.6074, 0.2837, 0.9601], ["O", 0.7048, 0.3739, 0.614], ["Si", 0.9201, 0.6037, 0.619], ["O", 0.3104, 0.1543, 0.475], ["O", 0.9742, 0.144, 0.6985], ["O", 0.8343, 0.8184, 0.9835], ["Si", 0.5052, 0.2084, 0.635], ["Si", 0.9457, 0.8295, 0.906], ["Si", 0.5462, 0.7627, 0.6929], ["O", 0.5303, 0.7314, 0.5632], ["O", 0.6927, 0.0412, 0.9419], ["O", 0.3029, 0.3733, 0.5227], ["O", 0.93, 0.3534, 0.4521], ["O", 0.1957, 0.9709, 0.5067], ["O", 0.9181, 0.3615, 0.8834], ["O", 0.729, 0.5883, 0.7158], ["Si", 0.8476, 0.9032, 0.5041], ["O", 0.2257, 0.4783, 0.9522], ["O", 0.9573, 0.3699, 0.6888], ["Si", 0.3666, 0.9207, 0.9425], ["Si", 0.6196, 0.9573, 0.7556], ["Si", 0.6026, 0.5319, 0.7169], ["O", 0.2011, 0.7576, 0.6552], ["O", 0.3893, 0.8586, 0.9833], ["O", 0.0672, 0.1571, 0.8288], ["Si", 0.2373, 0.0294, 0.7325], ["O", 0.4124, 0.3581, 0.81], ["O", 0.6246, 0.6022, 0.4512], ["O", 0.0261, 0.5176, 0.9218], ["Si", 0.4946, 0.6874, 0.8356], ["Si", 0.0148, 0.7769, 0.5603], ["Si", 0.589, 0.4355, 0.6292], ["O", 0.2479, 0.9874, 0.9492], ["O", 0.6594, 0.7518, 0.6691], ["Si", 0.0532, 0.069, 0.6686], ["Si", 0.5989, 0.3022, 0.9138], ["O", 0.4654, 0.1237, 0.5464], ["O", 0.5683, 0.9419, 0.7996], ["O", 0.1298, 0.1289, 0.9824], ["O", 0.176, 0.1133, 0.7633], ["O", 0.9833, 0.3256, 0.5989], ["O", 0.5499, 0.8625, 0.7283], ["O", 0.774, 0.0149, 0.5237], ["Si", 0.3454, 0.6966, 0.9126], ["Si", 0.248, 0.0345, 0.4693], ["Si", 0.631, 0.902, 0.8398], ["O", 0.2461, 0.6762, 0.7445], ["O", 0.1543, 0.7557, 0.4723], ["O", 0.0409, 0.301, 0.9467], ["Si", 0.0631, 0.4447, 0.6734], ["O", 0.1532, 0.9597, 0.8422], ["Si", 0.2925, 0.2982, 0.8318], ["Sc", 0.3934, 0.7824, 0.7507], ["O", 0.4221, 0.6568, 0.9483], ["Si", 0.2574, 0.5505, 0.7197], ["O", 0.9353, 0.9506, 0.472], ["O", 0.4288, 0.5368, 0.5473], ["O", 0.7966, 0.5994, 0.6398], ["O", 0.3006, 0.2025, 0.9362], ["O", 0.8402, 0.1078, 0.788], ["O", 0.8822, 0.745, 0.6863], ["O", 0.5667, 0.085, 0.4506], ["O", 0.6973, 0.2048, 0.5011], ["Si", 0.0584, 0.8661, 0.8281], ["O", 0.4196, 0.7505, 0.8024], ["O", 0.4624, 0.0143, 0.9348], ["Si", 0.1538, 0.7848, 0.7539], ["O", 0.0598, 0.803, 0.7235], ["O", 0.3703, 0.0578, 0.7258], ["Si", 0.4743, 0.1481, 0.7234], ["O", 0.5572, 0.4472, 0.7514], ["O", 0.5223, 0.6507, 0.7217], ["O", 0.8525, 0.3975, 0.9583], ["O", 0.7676, 0.931, 0.8333], ["O", 0.1988, 0.3139, 0.7974], ["O", 0.9137, 0.8514, 0.5426], ["O", 0.9515, 0.9663, 0.9073], ["Si", 0.8135, 0.2943, 0.8637], ["O", 0.0582, 0.5474, 0.4695], ["O", 0.2137, 0.6577, 0.9121], ["O", 0.1356, 0.4951, 0.7108], ["O", 0.6085, 0.9778, 0.8775], ["O", 0.1256, 0.7769, 0.7998], ["Si", 0.9664, 0.3023, 0.4935], ["O", 0.0168, 0.5545, 0.6492], ["O", 0.9962, 0.2651, 0.7693], ["O", 0.4946, 0.3926, 0.9062], ["O", 0.2499, 0.5849, 0.5065], ["O", 0.1237, 0.8556, 0.5694], ["O", 0.4196, 0.7821, 0.6759], ["O", 0.4883, 0.3417, 0.6246], ["O", 0.9055, 0.5299, 0.5806], ["O", 0.0907, 0.1524, 0.6336], ["O", 0.7981, 0.1948, 0.5728], ["O", 0.8151, 0.1607, 0.872], ["O", 0.1474, 0.3661, 0.6471], ["O", 0.2732, 0.018, 0.5755], ["Si", 0.1612, 0.0928, 0.8553], ["O", 0.3552, 0.834, 0.9058], ["O", 0.0522, 0.671, 0.5338], ["O", 0.5882, 0.4674, 0.676], ["Si", 0.5776, 0.0562, 0.9163], ["O", 0.7616, 0.6202, 0.9519], ["O", 0.2513, 0.8937, 0.7498], ["O", 0.3393, 0.9459, 0.4464], ["O", 0.9188, 0.1765, 0.5043], ["O", 0.4033, 0.1299, 0.6211], ["O", 0.9963, 0.956, 0.6534], ["O", 0.1379, 0.0695, 0.4415], ["O", 0.6966, 0.3463, 0.8836], ["O", 0.1067, 0.4492, 0.554], ["O", 0.1312, 0.1092, 0.9002], ["Sc", 0.4494, 0.4692, 0.8582], ["O", 0.7612, 0.8141, 0.4868], ["O", 0.4755, 0.9363, 0.5876], ["O", 0.6271, 0.1656, 0.6189], ["O", 0.9633, 0.9249, 0.799], ["O", 0.8037, 0.809, 0.9086], ["Sc", 0.0332, 0.8002, 0.6653], ["O", 0.9081, 0.3816, 0.527], ["O", 0.5643, 0.5515, 0.6068], ["Si", 0.4046, 0.0555, 0.5809], ["O", 0.754, 0.9286, 0.7576], ["Sc", 0.8014, 0.0142, 0.8951], ["O", 0.5298, 0.9066, 0.5125], ["Si", 0.8375, 0.9737, 0.7934], ["Si", 0.3533, 0.4968, 0.5101], ["Si", 0.8005, 0.1523, 0.5268], ["O", 0.1038, 0.2916, 0.501], ["Si", 0.4715, 0.6199, 0.5809], ["O", 0.8162, 0.2243, 0.6536], ["Sc", 0.3319, 0.3608, 0.9335], ["O", 0.997, 0.7964, 0.8624], ["O", 0.4329, 0.2577, 0.7476], ["Si", 0.128, 0.6395, 0.4945], ["O", 0.9721, 0.7279, 0.6051], ["O", 0.0104, 0.7639, 0.9395], ["Si", 0.3202, 0.6981, 0.6523], ["O", 0.2821, 0.1629, 0.844], ["O", 0.6168, 0.7901, 0.9569], ["O", 0.1879, 0.2591, 0.5761], ["O", 0.5585, 0.1791, 0.8966], ["O", 0.8104, 0.263, 0.7333], ["O", 0.5387, 0.5652, 0.8227]]}, "definitions": "The barrier for holes is the channel's valence edge less the insulator's, and that for electrons is the insulator's conduction edge less the channel's. By our own rule, the glass's valence edge passes over one filled level for every 20 anions, which in oxides usually puts it 0.2 to 0.7 eV under the highest, and with nitrogen can put it further. Its conduction edge passes over up to as many empty levels that are spread over fewer than ten atoms.", "run_times": ["r²SCAN and HSE06 on the channel's crystal in our DFT code (8 atoms): 322 s on 16 vCPUs (Intel Xeon).", "melt, quench and vibrations of the glass with PET-MAD, 6 runs (115 atoms): 929 to 3,135 s each on 4 vCPUs (AMD EPYC, Intel Xeon).", "r²SCAN relaxation of the glass in our DFT code, 6 runs (115 atoms): 183 to 496 s each on 16 vCPUs (AMD EPYC, Intel Xeon).", "levels of the glass in our DFT code, once with HSE06 and twice with dielectric-dependent PBE0, 6 runs (115 atoms): 244 to 432 s each on 16 vCPUs (AMD EPYC, Intel Xeon).", "melt and quench of the insulator on the channel with PET-MAD, 10 runs (262 atoms): 617 to 1,680 s each on 16 vCPUs (AMD EPYC, Intel Xeon).", "r²SCAN relaxation of the stack in our DFT code, 10 runs (262 atoms): 230 to 549 s each on 16 vCPUs (AMD EPYC, Intel Xeon)."]}